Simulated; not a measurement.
{"material": "amorphous SiO₂/largely crystalline HfO₂ with an oxide layer of 75% Sc and 25% Ag", "family": "dipole layers between amorphous silica and largely crystalline hafnia", "design": {"dopant": "Sc", "codopant": "Ag", "share": 25}, "added_cations_1e14_per_cm2": {"Ag": 1.81, "Sc": 5.44}, "method": "Learned potentials made this structure. NEP89 quenched the two films, and PET-MAD relaxed them, and then, with every mass set to 25 u, melted the middle of the stack at 5000 K, held it at 3200 K for 4.5 ps, cooled it to 1400 K in 9 ps and then to 100 K, and relaxed it. r²SCAN at 500 eV (PAW, Γ point, dipole correction) then relaxed it for up to 12 steps, towards 0.12 eV/Å. Atoms tagged 0 stayed where the potentials put them, and those tagged 2 moved as one body. The undoped stacks' and crystalline oxides' values were calculated beforehand in the DFT code, with the same PAW files. A threshold shift is the vacuum step of a blank, which is the same stack with a layer of HfO₂, less this stack's.", "check_against_measurements": "This method missed its check: for six elements, differences between mean shifts were 0.32 V off, where 0.25 was allowed and predicting no change gives 0.44. That supports a large change's direction, and not its size. The other quantities are unchecked. No measured shift was compared for Ag. Measured with Sc alone, in other stacks: −0.05 V for a whole film of its oxide, with fixed charge taken out (Adachi et al., ECS Transactions 11(4), 157, 2007).", "limits": "There is no silicon channel, gate metal or fixed charge, and the layer was put at the interface by hand. The potentials have no explicit long-range electrostatics. PET-MAD's energies favour large dipoles more than r²SCAN's do, so it probably exaggerates differences between layers. The slab's free faces can set its gap. The melt's height is fixed by an assumed volume for each oxide, which the added thickness mostly repeats.", "note": "This is one small glass. Its step scatters from glass to glass by 0.6 to 1.2 V, depending on the layer, so only the mean of many is a prediction. A state's shares are as the DFT code divides it among the atoms, and another division would give other shares.", "zero_of_the_shifts": "The blank only adds HfO₂ to HfO₂, which should shift nothing, yet its vacuum step lies 0.26 ± 0.05 V from that of the stack with no layer, for an unknown cause. So the zero of these shifts is unsure by about that much, and those from the blank were mostly more negative than the measured ones.", "threshold_shift_of_all_cells_V": {"mean": -0.388, "standard_error": 0.074, "cells": 125, "mean_from_the_stack_with_no_layer": -0.122}, "r2SCAN": {"vacuum_step_hafnia_less_silica_eV": -1.135, "slab_gap_eV": 3.431, "highest_filled_state_shares": {"Si": 0.03, "O": 0.5, "Hf": 0.0, "Sc": 0.0, "Ag": 0.47}, "lowest_empty_state_shares": {"Si": 0.05, "O": 0.46, "Hf": 0.19, "Sc": 0.19, "Ag": 0.12}, "threshold_shift_V": -0.113, "largest_force_left_eV_per_angstrom": 0.109, "dopants": {"Ag": {"effective_coordination_number": 2.49, "oxygen_bond_angstrom": 2.229, "share_of_its_oxygens_on_Si": 0.67, "share_of_its_oxygens_on_Hf": 0.17}, "Sc": {"effective_coordination_number": 4.33, "oxygen_bond_angstrom": 2.023, "share_of_its_oxygens_on_Si": 0.35, "share_of_its_oxygens_on_Hf": 0.61}}, "Si_O_Si_bridges": 42, "oxygens_on_one_Si": 12, "O_O_bonds": 0}, "structure_from_the_learned_potentials": {"cell_angstrom": [10.5, 10.5, 29.0], "elements": "Si O O O O O O Si O Si O O Si O Si Si O O O O O O O Si O Si Si Si O Si O O Si O Si O O O Si Si O O O O O O Si Si O O O O O O Si Si O O O O O Si Si O O O O Si O Si O Si Hf O O Hf O O Hf Hf Hf O O Hf O O Hf O O O O O O Hf Hf O O Hf O O O O O O O O Hf O O Hf O O Hf Hf O O Hf O O O O O O Hf O Hf O O O Hf O O O Hf Hf Hf Hf O O O O O Hf Hf Sc Sc O Ag Sc O Sc Ag Sc O O O O O Sc O O O", "tags": "111010101010111010011001010101100011111010010110000111001101001101000001211112221112221121212212111211121112221221221211222121111212212121212222111111111111111111", "positions_angstrom": [[9.424, 2.619, 15.212], [3.4, 6.556, 9.691], [4.764, 8.927, 13.631], [4.388, 4.452, 6.308], [2.772, 8.417, 12.067], [7.135, 4.186, 6.241], [4.508, 1.186, 13.4], [8.097, 5.47, 6.616], [8.47, 1.164, 11.407], [2.338, 1.19, 6.052], [6.372, 1.582, 10.048], [5.652, 2.505, 7.685], [4.433, 7.737, 9.604], [7.37, 6.405, 10.204], [4.45, 5.643, 14.484], [0.326, 8.301, 8.677], [8.211, 7.994, 15.389], [5.387, 7.601, 8.286], [7.51, 8.94, 7.219], [9.258, 9.472, 12.97], [7.753, 5.522, 13.798], [2.685, 3.723, 8.02], [7.8, 0.941, 7.81], [2.196, 1.864, 11.096], [9.202, 10.196, 5.664], [7.422, 2.389, 11.047], [0.176, 9.542, 5.995], [4.277, 7.885, 12.42], [9.549, 5.746, 5.915], [5.46, 10.465, 13.761], [0.048, 6.824, 14.763], [5.148, 8.707, 6.024], [6.307, 1.23, 8.457], [0.181, 9.492, 7.609], [2.422, 9.291, 10.73], [6.945, 3.13, 12.45], [9.336, 8.007, 9.266], [5.196, 7.891, 11.103], [7.403, 5.038, 9.344], [5.132, 10.328, 6.28], [9.746, 1.619, 13.988], [1.743, 5.409, 6.08], [5.978, 4.854, 8.522], [2.286, 2.697, 12.437], [0.517, 6.892, 7.887], [3.428, 2.07, 9.952], [7.056, 4.04, 13.818], [0.481, 6.482, 6.313], [0.49, 7.967, 5.527], [2.345, 2.781, 5.595], [3.814, 0.568, 5.735], [3.63, 9.222, 9.66], [1.138, 8.716, 9.976], [1.992, 0.252, 11.39], [2.765, 4.144, 6.45], [6.256, 7.944, 6.955], [7.848, 3.699, 10.166], [7.852, 3.164, 14.963], [8.501, 5.274, 8.192], [5.47, 4.34, 14.292], [6.557, 0.323, 5.617], [7.849, 10.387, 6.548], [8.108, 10.169, 12.022], [7.728, 9.027, 10.937], [1.267, 0.123, 5.423], [1.1, 2.344, 9.923], [5.297, 0.058, 7.906], [2.272, 2.344, 8.765], [1.971, 1.234, 7.636], [5.749, 4.013, 7.131], [7.004, 6.656, 6.336], [8.444, 7.61, 10.522], [10.031, 2.167, 23.142], [3.31, 5.566, 18.493], [1.346, 4.363, 17.446], [1.186, 5.834, 19.077], [7.292, 0.342, 19.885], [3.633, 3.916, 23.569], [2.19, 7.414, 22.047], [4.781, 5.664, 23.135], [5.033, 5.7, 19.521], [0.959, 9.255, 17.976], [2.012, 7.58, 19.917], [10.029, 5.666, 23.151], [6.031, 5.665, 21.55], [6.073, 0.414, 23.516], [0.414, 2.58, 19.483], [6.426, 5.699, 18.157], [8.881, 7.417, 23.577], [5.068, 6.728, 15.54], [8.884, 0.423, 23.577], [1.956, 0.012, 19.988], [8.882, 3.915, 23.572], [4.78, 9.162, 23.141], [10.463, 9.231, 19.65], [0.78, 9.16, 21.565], [6.142, 8.492, 17.377], [9.902, 8.03, 16.742], [10.022, 7.146, 19.446], [0.824, 3.918, 23.515], [1.982, 3.843, 19.924], [8.753, 6.299, 17.278], [7.368, 4.011, 19.967], [3.308, 9.163, 21.753], [7.364, 7.365, 19.977], [4.738, 10.357, 19.205], [3.141, 9.181, 19.098], [8.56, 2.168, 21.753], [0.824, 0.416, 23.515], [7.446, 7.416, 22.044], [3.56, 2.769, 16.206], [3.633, 7.414, 23.568], [10.032, 9.166, 23.152], [8.378, 5.723, 19.189], [8.559, 9.168, 21.766], [3.305, 5.665, 21.752], [8.952, 7.156, 13.702], [0.787, 2.165, 21.56], [4.654, 7.729, 19.555], [4.28, 6.402, 13.061], [0.779, 5.669, 21.563], [3.312, 2.163, 21.759], [6.074, 3.921, 23.516], [3.1, 3.481, 18.002], [3.633, 0.412, 23.572], [6.287, 9.096, 19.368], [1.722, 1.853, 18.071], [1.946, 0.874, 14.818], [3.208, 9.641, 16.993], [7.447, 0.418, 22.049], [9.929, 0.803, 19.42], [8.558, 5.668, 21.762], [6.073, 7.411, 23.511], [1.123, 5.324, 15.708], [7.444, 3.918, 22.043], [1.543, 0.315, 16.689], [4.78, 2.165, 23.148], [8.855, 9.196, 18.121], [6.034, 2.171, 21.565], [9.707, 1.775, 16.605], [0.823, 7.417, 23.525], [6.034, 9.161, 21.558], [2.195, 3.914, 22.043], [2.196, 0.414, 22.044], [6.928, 6.824, 16.545], [3.192, 2.349, 14.225], [10.41, 3.91, 15.097], [3.844, 4.566, 10.275], [8.536, 0.726, 17.948], [0.978, 6.771, 17.175], [6.26, 2.299, 19.486], [5.615, 2.091, 16.304], [0.28, 0.064, 13.813], [0.149, 9.664, 15.618], [9.284, 7.036, 11.772], [4.715, 3.565, 19.221], [6.785, 10.455, 12.89], [9.996, 4.383, 19.298], [4.781, 8.86, 15.994], [7.123, 1.996, 17.785], [5.742, 10.426, 15.352], [2.961, 5.094, 14.877]]}, "structure_after_r2SCAN": {"cell_angstrom": [10.5, 10.5, 29.0], "elements": "Si O O O O O O Si O Si O O Si O Si Si O O O O O O O Si O Si Si Si O Si O O Si O Si O O O Si Si O O O O O O Si Si O O O O O O Si Si O O O O O Si Si O O O O Si O Si O Si Hf O O Hf O O Hf Hf Hf O O Hf O O Hf O O O O O O Hf Hf O O Hf O O O O O O O O Hf O O Hf O O Hf Hf O O Hf O O O O O O Hf O Hf O O O Hf O O O Hf Hf Hf Hf O O O O O Hf Hf Sc Sc O Ag Sc O Sc Ag Sc O O O O O Sc O O O", "tags": "111010101010111010011001010101100011111010010110000111001101001101000001211112221112221121212212111211121112221221221211222121111212212121212222111111111111111111", "positions_angstrom": [[9.46, 2.424, 15.154], [3.381, 6.538, 9.668], [4.887, 8.82, 13.546], [4.388, 4.452, 6.308], [2.808, 8.391, 12.054], [7.135, 4.186, 6.241], [4.568, 1.046, 13.229], [8.097, 5.47, 6.616], [8.541, 1.051, 11.282], [2.338, 1.19, 6.052], [6.368, 1.52, 10.051], [5.652, 2.505, 7.685], [4.413, 7.721, 9.569], [7.372, 6.338, 10.212], [4.51, 5.498, 14.32], [0.326, 8.301, 8.677], [8.312, 7.792, 15.229], [5.387, 7.601, 8.286], [7.51, 8.94, 7.219], [9.365, 9.348, 12.835], [7.865, 5.373, 13.715], [2.685, 3.723, 8.02], [7.8, 0.941, 7.81], [2.176, 1.83, 11.069], [9.202, 10.196, 5.664], [7.494, 2.289, 10.983], [0.176, 9.542, 5.995], [4.314, 7.821, 12.354], [9.549, 5.746, 5.915], [5.546, 10.382, 13.683], [0.169, 6.598, 14.613], [5.148, 8.707, 6.024], [6.307, 1.23, 8.457], [0.181, 9.492, 7.609], [2.419, 9.257, 10.719], [7.067, 2.997, 12.396], [9.312, 8.012, 9.208], [5.211, 7.873, 11.029], [7.412, 4.987, 9.336], [5.132, 10.328, 6.28], [9.733, 1.404, 13.937], [1.743, 5.409, 6.08], [5.978, 4.854, 8.522], [2.27, 2.654, 12.408], [0.517, 6.892, 7.887], [3.421, 2.052, 9.942], [7.155, 3.905, 13.748], [0.481, 6.482, 6.313], [0.49, 7.967, 5.527], [2.345, 2.781, 5.595], [3.814, 0.568, 5.735], [3.6, 9.195, 9.624], [1.118, 8.674, 10.0], [1.979, 0.217, 11.362], [2.765, 4.144, 6.45], [6.256, 7.944, 6.955], [7.866, 3.614, 10.09], [7.898, 3.027, 14.923], [8.501, 5.274, 8.192], [5.564, 4.231, 14.138], [6.557, 0.323, 5.617], [7.849, 10.387, 6.548], [8.184, 10.078, 11.96], [7.718, 8.92, 10.93], [1.267, 0.123, 5.423], [1.085, 2.326, 9.905], [5.297, 0.058, 7.906], [2.272, 2.344, 8.765], [1.971, 1.234, 7.636], [5.749, 4.013, 7.131], [7.004, 6.656, 6.336], [8.466, 7.54, 10.47], [10.087, 1.776, 22.948], [3.404, 5.212, 18.354], [1.459, 4.038, 17.25], [1.259, 5.467, 18.9], [7.377, -0.035, 19.691], [3.689, 3.524, 23.374], [2.246, 7.023, 21.852], [4.837, 5.272, 22.94], [5.174, 5.337, 19.324], [1.058, 8.879, 17.776], [2.061, 7.22, 19.732], [10.085, 5.275, 22.956], [6.087, 5.274, 21.356], [6.129, 0.022, 23.322], [0.478, 2.208, 19.247], [6.514, 5.337, 17.891], [8.937, 7.026, 23.383], [5.141, 6.561, 15.376], [8.94, 0.032, 23.382], [2.025, -0.387, 19.789], [8.938, 3.523, 23.378], [4.835, 8.77, 22.946], [10.566, 8.858, 19.46], [0.836, 8.768, 21.371], [6.302, 8.21, 17.19], [10.026, 7.725, 16.572], [10.084, 6.763, 19.26], [0.88, 3.526, 23.321], [2.03, 3.465, 19.734], [8.851, 5.996, 17.059], [7.419, 3.653, 19.763], [3.364, 8.772, 21.558], [7.395, 6.948, 19.776], [4.812, 9.976, 19.036], [3.228, 8.79, 18.908], [8.616, 1.776, 21.559], [0.88, 0.025, 23.321], [7.502, 7.025, 21.849], [3.663, 2.59, 16.029], [3.688, 7.023, 23.373], [10.087, 8.774, 22.958], [8.462, 5.354, 18.956], [8.615, 8.777, 21.572], [3.361, 5.273, 21.557], [9.081, 6.985, 13.569], [0.843, 1.774, 21.365], [4.733, 7.355, 19.334], [4.311, 6.313, 12.926], [0.835, 5.278, 21.369], [3.367, 1.772, 21.564], [6.129, 3.53, 23.321], [3.198, 3.165, 17.863], [3.689, 0.021, 23.377], [6.365, 8.725, 19.182], [1.848, 1.507, 17.89], [2.03, 0.661, 14.708], [3.314, 9.322, 16.815], [7.503, 0.026, 21.854], [10.025, 0.428, 19.218], [8.614, 5.276, 21.568], [6.128, 7.02, 23.317], [1.226, 5.054, 15.548], [7.5, 3.526, 21.849], [1.662, -0.023, 16.542], [4.835, 1.773, 22.953], [8.966, 8.83, 17.967], [6.089, 1.78, 21.37], [9.752, 1.6, 16.551], [0.879, 7.025, 23.33], [6.09, 8.769, 21.364], [2.251, 3.523, 21.848], [2.252, 0.022, 21.85], [7.042, 6.524, 16.322], [3.244, 2.166, 14.108], [10.458, 3.69, 14.968], [3.819, 4.552, 10.26], [8.609, 0.344, 17.76], [1.078, 6.444, 17.022], [6.321, 1.923, 19.3], [5.736, 2.112, 16.201], [0.36, -0.086, 13.702], [0.219, 9.434, 15.471], [9.391, 6.928, 11.636], [4.794, 3.225, 19.103], [6.916, 10.41, 12.884], [10.065, 4.019, 19.066], [4.941, 8.674, 15.848], [7.187, 1.599, 17.609], [5.777, 10.351, 15.276], [3.051, 4.891, 14.69]]}, "run_times": ["melt and quench of 2 cells with the learned potential PET-MAD, 64 runs (162 atoms): 1,986 to 4,595 s each on 4 vCPUs (AMD EPYC, Intel Xeon).", "r²SCAN relaxation, 125 runs (162 atoms): 136 to 668 s each on 16 vCPUs (AMD EPYC, Intel Xeon).", "HSE06 single point, 4 runs (162 atoms): 524 to 683 s each on 16 vCPUs (AMD EPYC)."]}